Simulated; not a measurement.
{"formula": "Sr2Cu4GaSi3", "space_group": "P-4m2", "property": "Bader charges", "method": {"name": "r²SCAN, with Bader's analysis of the density", "program": "our DFT code", "known_error": "In our tests on over 100 crystals, our DFT code's and VASP's mean charges of an element differed by 0.01 e in the median, and by about 0.3 e at most, in perchlorates, where our DFT code's match a calculation with all the electrons."}, "notes": ["Sites are numbered by element in the order of the structure's list, and are given only where an element's atoms differ by 0.05 e or more.", "A Bader charge is not an oxidation state: in a salt it's usually smaller, and in an alloy it also counts how the atoms share the space.", "Our own script averages the atoms' charges, and gives any maximum of the density on a bond between two like atoms of a non-metal or metalloid to those atoms.", "Electrons between the atoms, as in an electride, count as an atom's unless the density has a maximum there."], "values": {"mean_charges_e": {"Sr": 1.35, "Cu": -0.39, "Ga": 0.01, "Si": -0.39}, "charges_of_unlike_sites_e": {"Cu1": -0.29, "Cu2": -0.28, "Cu3": -0.49, "Si1": -0.33, "Si2": -0.42}, "mean_basin_volumes_Å3": {"Sr": 17.2, "Cu": 16.0, "Ga": 17.4, "Si": 19.8}}, "structure": {"cell": {"a": 4.165, "c": 10.097}, "sites": [["Sr", "2g", 0, 0.5, 0.2452], ["Cu", "1a", 0, 0, 0], ["Cu", "1b", 0.5, 0.5, 0], ["Cu", "2g", 0, 0.5, 0.633], ["Ga", "1c", 0.5, 0.5, 0.5], ["Si", "1d", 0, 0, 0.5], ["Si", "2g", 0, 0.5, 0.8775]], "relaxed_in": "r²SCAN", "starting_structure": "a calculated one from the Alexandria database"}, "ground_state": {"method": "r²SCAN", "program": "our DFT code", "energy_above_hull_meV_per_atom": 57, "magnetic_order": "none"}, "run_times": {"this_property": ["Our DFT code, r²SCAN single point with Bader charges (10 atoms, 486 k-points): 45 s on 4 vCPUs (AMD EPYC)."]}}